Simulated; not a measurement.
{"formula": "Co3Sb4O6F6", "space_group": "R3", "property": "refractive index and optical absorption", "method": {"name": "r²SCAN+U by independent particles, moved to HSE06's gap, without excitons, local fields, phonons or spin–orbit coupling", "program": "dft", "known_error": "We have no test on magnets, and in our tests on 54 other crystals with direct gaps over 1.2 eV, it missed the refractive index measured below the gap by 3% on average."}, "notes": ["In a magnet one shift for all transitions is crude, and those within an ion's own shell, which colour many such crystals, are missing. If p, d or f levels of Sb form a band edge, spin–orbit coupling mixes them, which can brighten a weak or forbidden transition, though not one that parity forbids.", "The onsets share the error of HSE06's gap. In our tests on 44 magnetic insulators of 3d metals, HSE06 missed the measured gap, mostly an edge of absorption, by 0.7 eV on average, and was usually too wide.", "The remaining notes are on the crystal's structure and ground state.", "In our tests on oxides, the gap in r²SCAN with a U missed measured ones by 0.5 eV on average, and was about as often too wide as too narrow.", "r²SCAN+U can choose the wrong magnetic order, or give one to a crystal that really has none.", "With a U, an order of the d orbitals can distort a crystal far more than it really does."], "structure": {"cell": {"a": 11.526, "c": 7.124}, "sites": [["Co", "9b", 0.0004, 0.5031, 0], ["Sb", "3a", 0, 0, 0.3226], ["Sb", "9b", 0.0954, 0.2143, 0.8966], ["O", "9b", 0.0667, 0.1656, 0.1687], ["O", "9b", 0.1666, 0.0928, 0.8365], ["F", "9b", 0.0161, 0.2551, 0.5331], ["F", "9b", 0.0935, 0.6853, 0.1307]], "relaxed_in": "r²SCAN+U (U = 2.3 eV on Co)", "starting_structure": "a measured one from the Crystallography Open Database"}, "values": {"refractive_index_at_long_wavelengths": 1.9, "electronic_permittivity": 3.6, "refractive_index_at_589_nm": 1.95, "refractive_index_at_589_nm_by_polarisation": {"across c": 1.94, "along c": 1.95}, "birefringence_at_long_wavelengths": 0.002, "birefringence_at_589_nm": 0.002, "abbe_number": 27, "onset_of_direct_absorption_at_1_per_μm_eV": 4.31, "onset_above_band_gap_eV": 0.64, "onset_of_direct_absorption_at_10_per_μm_eV": 4.87, "direct_absorption_at_589_nm_per_μm": 0, "efficiency_of_an_ideal_solar_cell_0.5_μm_thick_by_direct_absorption_percent": 0.1}, "ground_state": {"method": "r²SCAN+U", "program": "dft", "energy_above_hull_meV_per_atom": 0, "magnetic_order": "antiferromagnetic"}, "notes_on_the_results": {"notes": ["Every transition is moved up by 0.72 eV, which makes the least direct gap 3.67 eV, as in HSE06. That is also its band gap.", "The transition across r²SCAN+U's least direct gap is forbidden or nearly so: its Kane energy 2|p|²/m is under 0.01 eV. The first transition at that point whose mean Kane energy is 1 eV or more lies 0.87 eV higher.", "Direct absorption that is under 1 per μm, but can still matter in a thick piece, begins at the least direct gap of 3.67 eV.", "The polarisations' onsets lie close together: their spread, from where one reaches 1 per μm to where all do, is 0.05 eV.", "Up to 11 eV, the mean ε₂, smoothed, has peaks of 6.4 at 6.8 eV and 2.7 at 10.5 eV.", "The remaining notes are on the crystal's structure and ground state.", "The crystal's relaxation began in space group I-43m with 19 atoms in the primitive cell, and didn't keep that symmetry."]}, "run_times": {"this_property": ["HSE06 single point (38 atoms, 3×3×3 k-mesh, spin-polarised): 33 min on 16 vCPUs (AMD EPYC).", "r²SCAN+U single point with independent-particle optics, 2 runs (38 atoms, 81 k-points, spin-polarised): 2.7 min (1 k-point for the optics, 90 empty bands) and 63 min (146 empty bands) on 16 vCPUs (AMD EPYC).", "Together these used 26 vCPU-hours."]}}